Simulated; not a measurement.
{"formula": "VMo11", "space_group": "Immm", "property": "relaxed structure and formation energy", "method": {"name": "r²SCAN", "program": "dft", "known_error": "On alloys and other crystals with few anions or none in our tests, it missed measured formation enthalpies by 0.05 eV per atom and volumes by 1.5% on average. Its competing phases and elements may have used any of our builds. Put on one zero, their energies agreed within 0.13 meV per atom in nine of ten, but about one magnetic run in fifty ended in another state."}, "notes": ["A learned potential took the relaxation's first steps, and DFT finished it. No distortion of lower symmetry was looked for, except any that an order of spins or orbitals brings, so the crystal may be unstable against one.", "The hull is built from a list of measured and predicted phases of these elements, in the same method. Most of those were relaxed by a learned potential and then loosely by DFT, which in a few left the potential's cell as it was.", "In our tests the cohesive energies of 22 transition metals missed by 0.4 eV per atom on average, and a compound carries its elements' errors in proportion.", "The states at the Fermi level are averaged over about 0.1 eV.", "A label such as Mo1 counts that element's sites, in the structure's order.", "The formation energy is relative to bcc V and bcc Mo.", "Our list of phases has no other structure of this formula, so none was compared."], "values": {"formation_energy_eV_per_atom": -0.041, "energy_above_hull_meV_per_atom": 0, "cohesive_energy_eV_per_atom": 5.59, "band_gap_eV": 0.0, "states_at_fermi_level_per_eV_per_atom": 0.5, "unenhanced_sommerfeld_coefficient_mJ_per_K2_per_mol_of_atoms": 1.18, "density_g_per_cm3": 9.92, "volume_Å3_per_atom": 15.44, "magnetic_order": "none", "dimensions_of_bonding": 3, "is_polar": false, "nearest_neighbours_Å": {"Mo–Mo": 2.7, "V–Mo": 2.7}, "neighbours": {"V": "14 Mo (8 at 2.70 to 2.71 and 6 at 3.13 to 3.14 Å)", "Mo1": "12 Mo (4 at 2.71, 4 at 2.72 and 4 at 3.14 Å) and 2 V at 3.14 Å", "Mo2": "12 Mo (6 at 2.70 to 2.72 and 6 at 3.11 to 3.17 Å) and 2 V at 2.71 Å", "Mo3": "14 Mo (8 at 2.72, 4 at 3.14 and 2 at 3.15 Å)", "Mo4": "12 Mo (8 at 2.70 to 2.74 and 4 at 3.14 to 3.15 Å) and 2 V at 3.13 Å", "Mo5": "1 V at 2.70 Å and 13 Mo (7 at 2.71 to 2.74 and 6 at 3.12 to 3.15 Å)"}, "lowest_mixture_of_other_formulas": [{"formula": "VMo15", "space_group": "Cmmm", "share_of_atoms": 0.8, "formation_energy_eV_per_atom": -0.03, "structure_is_by_analogy": true}, {"formula": "VMo5", "space_group": "Cmmm", "share_of_atoms": 0.2, "formation_energy_eV_per_atom": -0.078, "structure_is_from": "Alexandria"}], "energy_above_that_mixture_meV_per_atom": -1}, "structure": {"cell": {"a": 4.436, "b": 6.277, "c": 13.305}, "sites": [["V", "2a", 0, 0, 0], ["Mo", "2d", 0.5, 0, 0.5], ["Mo", "4h", 0, 0.2521, 0.5], ["Mo", "4i", 0, 0, 0.3333], ["Mo", "4j", 0.5, 0, 0.1656], ["Mo", "8l", 0, 0.2488, 0.1658]], "relaxed_in": "r²SCAN", "before_relaxation": {"source": "a guess, made by putting other elements into another crystal's structure, and relaxing or resizing it with learned potentials", "space_group": "Immm", "cell": {"a": 4.441, "b": 6.282, "c": 13.319}, "sites": [["V", "2a", 0, 0, 0], ["Mo", "2d", 0.5, 0, 0.5], ["Mo", "4h", 0, 0.2523, 0.5], ["Mo", "4i", 0, 0, 0.3336], ["Mo", "4j", 0.5, 0, 0.1659], ["Mo", "8l", 0, 0.2488, 0.1658]]}}, "notes_on_the_results": {"notes": ["The relaxed crystal is itself among the listed phases, one built by analogy with a form of VW₅Mo₆.", "No lower state came from starting with parallel or opposed spins."]}, "run_times": {"relaxation_and_ground_state": ["The learned potential PET-OMat, first guess at the structure, which DFT may not use (12 atoms): 9 s on 4 vCPUs (Intel Xeon).", "r²SCAN single point, 9 runs (12 atoms): from 13 s (200 k-points, light settings) to 29 s (200 k-points, spin-polarised, light settings) on 4 vCPUs (AMD EPYC), summing to 2.8 min.", "r²SCAN single point, 4 runs (24 atoms, spin-polarised, light settings): from 15 s to 24 s (both of those: 120 k-points) on 16 vCPUs (AMD EPYC), summing to 82 s.", "r²SCAN relaxation, 2 runs (12 atoms): 9 s (480 k-points, 4 steps) and 10 s (192 k-points, 5 steps) on 16 vCPUs (AMD EPYC).", "r²SCAN single point with band energies (12 atoms, 243 k-points, bands at 220 k-points): 13 s on 16 vCPUs (AMD EPYC).", "Together these used 42 vCPU-minutes."]}}